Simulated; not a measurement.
{"formula": "InNbO4", "space_group": "P2/c", "property": "point defect", "of": {"defect": "interstitial H"}, "method": {"name": "HSE06 supercell at one k-point, with the atoms relaxed from where r²SCAN left them after a search in PBEsol, and corrected for its size, with r²SCAN's changes of energy in a larger supercell of 240 atoms", "program": "VASP 6.6.1, with our DFT code for the band gap and the permittivities, and pydefect 0.10.1 for the correction", "known_error": "This sort of defect wasn't checked systematically, but donors' levels deeper than 0.1 eV were 0.3 eV from measured ones on average, and anion vacancies' 0.5 eV; those tests had no larger supercell and no relaxation in the hybrid."}, "notes": ["Charges from +1 to −3 were calculated, in a supercell of 96 atoms whose images lie 11.3 Å apart. There, at one mean-value k-point, away from Γ, VASP relaxed 25 defect structures with PBEsol, and then, with r²SCAN, the best at each charge that the defect held. A relaxation stops, often at its first step in the second functional, once it is predicted to gain under 4 meV more in the first or 8 meV in the second, and that gain is counted. One that runs out of steps may have up to 50 meV left. The size correction (after Kumagai and Oba) uses a static permittivity of 16 to 26 by axis.", "Only its likeliest places were calculated, so a lower one may have been missed. Only the nearest neighbours are listed, so longer bonds may be left out.", "In such a compound of Nb, HSE06's gap may be too wide as well as too narrow, and the levels' depths err with it.", "The remaining notes are on the crystal's structure and ground state.", "In a wide-gap oxide of Ti, V, Nb, Ta, Mo or W, the gap in r²SCAN is typically 0 to 15% below the measured edge of absorption, by our tests."], "structure": {"cell": {"a": 4.858, "b": 5.798, "c": 5.153, "beta": 91.02}, "sites": [["In", "2e", 0, 0.1811, 0.25], ["Nb", "2f", 0.5, 0.6782, 0.25], ["O", "4g", 0.2403, 0.1188, 0.5985], ["O", "4g", 0.2851, 0.3974, 0.0615]], "relaxed_in": "r²SCAN", "starting_structure": "a measured one from the Crystallography Open Database"}, "values": {"host_band_gap_eV": 4.87, "stable_charges": [1, 0], "further_charges_may_be_stable": true, "transition_levels": [{"charges": "+1/0", "above_valence_band_eV": 4.3, "below_conduction_band_eV": 0.58}], "capture_of_a_carrier": {"charge_before": 0, "captures": "hole", "zero_phonon_line_eV": 4.3, "relaxation_energy_eV": 0.94, "mean_phonon_energy_meV": 84, "huang_rhys_factor": 11.1, "classical_barrier_to_nonradiative_capture_eV": 3.0, "emission_peak_if_radiative_eV": 3.36, "emission_width_at_300_K_eV": 0.69}}, "ground_state": {"method": "r²SCAN", "program": "our DFT code", "energy_above_hull_meV_per_atom": 0, "magnetic_order": "none"}, "notes_on_the_results": {"notes": ["VASP then relaxed the perfect cell and five of the defect's structures in HSE06, on the same lattice. The perfect cell's atoms moved by up to 0.02 Å, which gained 0.12 eV, and the defect's structures were given the same moves beforehand. The valence-band top is the perfect cell's highest level, moved by r²SCAN's step from its k-point to the true top. The gap of 4.87 eV is HSE06's by our DFT code on r²SCAN's structure, plus the 0.07 eV by which relaxing widened it at the cell's k-point.", "With r²SCAN, VASP also relaxed the states that are stable or nearly so in a larger supercell, of 240 atoms whose images lie 15.5 Å apart, and corrected them likewise. That changed their energies by 0.00 eV at +1, −0.01 eV at 0 and 0.00 eV at −1. HSE06 wasn't run in that cell, and its energies at those charges are given the same changes.", "As the Fermi level rises through the gap, the defect's charge goes from +1 to 0. (+1/0) lies 4.30 eV above the valence-band top and 0.58 eV below the conduction-band bottom. No negative state was found to be stable in the gap (but no starting structure put a second electron into the first one's distortion).", "Counting from the valence-band top, the study from r²SCAN's energies, in HSE06's gap of 4.80 eV on r²SCAN's structure, has (+1/0) at 4.15 eV. That study's energy at a charge of 0 isn't plain r²SCAN's, whose self-interaction tends to spread a carrier. The trapped electron's energy is taken from its orbital, as calculated in the same structure without that carrier.", "At a charge of +1, it has 1 O at 1.00 Å. At a charge of 0, with one unpaired electron and 86% of the atoms' spin on one Nb, it has 1 O at 1.00 Å.", "At a charge of −3 it can rearrange, but the best such structure that was found misses being stable by 0.15 eV where it comes nearest: it has 2 Nb at 1.88 to 2.18 Å, 2 O at 2.08 to 2.14 Å and 1 In at 2.09 Å, and one O atom has moved 0.9 Å away from it.", "The defect's own relaxation in HSE06 gained 0.03 eV at +1, 0.03 eV at 0, 0.03 eV at −1, 0.32 eV at −2 and 0.54 eV at −3. With self-interaction taken out, the study in r²SCAN traps an electron 0.65 eV from the conduction-band bottom, at a charge of 0. Methods can differ by half an eV or more on such a carrier, even on one structure.", "From H₂ gas at 1000 K and 1 bar, whatever else that would form, H⁺ costs −2.57 eV with the Fermi level at the valence-band top.", "At a charge of 0 the defect can capture a hole from the valence-band top, which frees 4.30 eV. The atoms then move, by 1.7 amu^½ Å in mass-weighted distance, and give 0.94 eV to phonons, so the emission peaks at 3.36 eV. Of that relaxation, 0.27 eV is the correction for the cell's size, mostly for the ions' polarisation beyond it. The motion and its forces are only those within the cell. By the forces that set off that motion, the phonons' mean energy is 84 meV, and so the Huang–Rhys factor is 11. That makes the band 0.66 eV wide at half its height in the cold, and 0.69 eV at 300 K. The two states' parabolas cross 3.0 eV up, which is the classical barrier to capture without light. Any error in HSE06's gap passes into these energies. Stiff modes rule the phonons' mean energy, so the Huang–Rhys factor is a lower bound. In our one test, HSE06 put the emission of C in GaN 0.6 eV too low."]}, "run_times": {"this_property": ["Our DFT code, r²SCAN single point (12 atoms, 72 k-points): 4 s on 4 vCPUs (AMD EPYC 9R45).", "Our DFT code, HSE06 single point with band energies (12 atoms, 36 k-points, bands at 12 k-points): 70 s on 16 vCPUs (AMD EPYC).", "Our DFT code, r²SCAN single point with band energies (12 atoms, 128 k-points, bands at 4 k-points): 10 s on 4 vCPUs (AMD EPYC).", "Our DFT code, r²SCAN DFPT Γ-point phonons, permittivity and Born charges with their ground state (12 atoms, 72 k-points, further k-points of its own for the field's response): 79 s on 4 vCPUs (Intel Xeon Platinum 8375C).", "pydefect, finite-size charge corrections, 41 runs: 2 to 4 s each on 4 vCPUs, summing to 1.9 min.", "Its runs, timed or not, include those on the perfect crystal, and the semilocal search for the defect's structures."]}}